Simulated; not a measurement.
{"formula": "Sr3Pd2Ga3", "space_group": "Cmcm", "property": "relaxed structure and formation energy", "method": {"name": "r²SCAN", "program": "dft", "known_error": "On alloys and other crystals with few anions or none in our tests, it missed measured formation enthalpies by 0.05 eV per atom and volumes by 1.5% on average. Its competing phases and elements may have used any of our builds. Put on one zero, their energies agreed within 0.13 meV per atom in nine of ten, but about one magnetic run in fifty ended in another state."}, "notes": ["A learned potential took the relaxation's first steps, and DFT finished it. No distortion of lower symmetry was looked for, except any that an order of spins or orbitals brings, so the crystal may be unstable against one.", "The hull is built from a list of measured and predicted phases of these elements, in the same method. Most of those were relaxed by a learned potential and then loosely by DFT, which in a few left the potential's cell as it was.", "In our tests the cohesive energies of 22 transition metals missed by 0.4 eV per atom on average, and a compound carries its elements' errors in proportion.", "The states at the Fermi level are averaged over about 0.1 eV.", "A label such as Sr1 counts that element's sites, in the structure's order.", "The formation energy is relative to fcc Sr (ferromagnetic in r²SCAN, unlike the real metal; the moments lower that metal by about 8 meV per Sr atom), fcc Pd (ferromagnetic in r²SCAN, unlike the real metal; the moments lower that metal by about 10 meV per Pd atom) and α-Ga.", "Our list of phases has no other structure of this formula, so none was compared."], "structure": {"cell": {"a": 4.302, "b": 11.508, "c": 16.215}, "sites": [["Sr", "4c", 0, 0.1489, 0.25], ["Sr", "8f", 0, 0.4435, 0.1052], ["Pd", "8f", 0, 0.2679, 0.6094], ["Ga", "4c", 0, 0.8519, 0.25], ["Ga", "8f", 0, 0.1697, 0.0374]], "relaxed_in": "r²SCAN", "before_relaxation": {"source": "a calculated one from the Alexandria database", "space_group": "Cmcm", "cell": {"a": 4.384, "b": 11.463, "c": 16.281}, "sites": [["Sr", "4c", 0, 0.1485, 0.25], ["Sr", "8f", 0, 0.4421, 0.1061], ["Pd", "8f", 0, 0.2701, 0.6095], ["Ga", "4c", 0, 0.8512, 0.25], ["Ga", "8f", 0, 0.1666, 0.0364]]}}, "values": {"formation_energy_eV_per_atom": -0.63, "energy_above_hull_meV_per_atom": 40, "cohesive_energy_eV_per_atom": 3.39, "band_gap_eV": 0.0, "states_at_fermi_level_per_eV_per_atom": 0.47, "unenhanced_sommerfeld_coefficient_mJ_per_K2_per_mol_of_atoms": 1.1, "density_g_per_cm3": 5.67, "volume_Å3_per_atom": 25.09, "magnetic_order": "none", "dimensions_of_bonding": 3, "is_polar": false, "nearest_neighbours_Å": {"Pd–Ga": 2.55, "Sr–Ga": 3.18, "Sr–Pd": 3.25}, "neighbours": {"Sr1": "5 Ga (2 at 3.18, 1 at 3.42 and 2 at 3.46 Å), 4 Pd at 3.28 Å and 4 Sr at 3.97 Å", "Sr2": "3 Pd (2 at 3.25 and 1 at 3.32 Å), 7 Ga at 3.34 to 3.55 Å and 3 Sr (1 at 3.65 and 2 at 3.97 Å)", "Pd": "4 Ga (2 at 2.55, 1 at 2.63 and 1 at 2.66 Å) and 5 Sr (2 at 3.25, 2 at 3.28 and 1 at 3.32 Å)", "Ga1": "2 Pd at 2.66 Å (118° apart) and 7 Sr (2 at 3.18, 4 at 3.35 and 1 at 3.42 Å)", "Ga2": "3 Pd (2 at 2.55 and 1 at 2.63 Å), 2 Ga at 3.08 Å and 6 Sr at 3.34 to 3.55 Å"}, "lowest_mixture_of_other_formulas": [{"formula": "Sr3Pd3Ga2", "space_group": "Pnma", "share_of_atoms": 0.667, "formation_energy_eV_per_atom": -0.717, "structure_is_from": "Alexandria"}, {"formula": "SrGa2", "space_group": "P6/mmm", "share_of_atoms": 0.264, "formation_energy_eV_per_atom": -0.602, "structure_is_from": "the Materials Project"}, {"formula": "Sr8Ga7", "space_group": "P2_13", "share_of_atoms": 0.069, "formation_energy_eV_per_atom": -0.481, "structure_is_from": "the Materials Project"}], "energy_above_that_mixture_meV_per_atom": 40}, "notes_on_the_results": {"notes": ["The relaxed crystal is itself among the listed phases, one from Alexandria.", "No moments survive from a start with parallel spins."]}, "run_times": {"relaxation_and_ground_state": ["The learned potential PET-MAD, first guess at the structure, which DFT may not use (16 atoms): 15 s on 4 vCPUs (AMD EPYC).", "r²SCAN single point, 2 runs (16 atoms): 21 s (96 k-points, light settings) and 32 s (24 k-points, spin-polarised) on 4 vCPUs (AMD EPYC).", "r²SCAN single point, 2 runs (16 atoms): 16 s (288 k-points) and 17 s (96 k-points, spin-polarised, light settings) on 16 vCPUs (AMD EPYC).", "r²SCAN relaxation (16 atoms, 120 k-points, 6 steps): 21 s on 16 vCPUs (AMD EPYC).", "r²SCAN single point with band energies (16 atoms, 120 k-points, bands at 130 k-points): 30 s on 16 vCPUs (AMD EPYC).", "Together these used 27 vCPU-minutes."]}}